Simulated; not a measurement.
{"formula": "Cu3Al", "space_group": "Pmmm", "property": "electric field gradients and quadrupole couplings", "method": {"name": "r²SCAN", "program": "dft", "known_error": "In our tests on 74 crystals, 83 quadrupole couplings of various elements lay typically 10% from the measured ones, and within 25% four times in five, though small ones can be far off."}, "notes": ["The gradients are for atoms at rest. Vzz is the tensor's principal value of largest size. A coupling is the size of eQVzz/h, for the isotope's tabulated quadrupole moment Q (Stone, IAEA, INDC(NDS)-0833, 2021). A site's number counts its element's sites in the structure's order."], "caution": "Some of these results are doubtful; see the notes after them.", "structure": {"cell": {"a": 2.763, "b": 3.294, "c": 5.334}, "sites": [["Cu", "1a", 0, 0, 0], ["Cu", "2t", 0.5, 0.5, 0.2447], ["Al", "1c", 0, 0, 0.5]], "relaxed_in": "r²SCAN", "starting_structure": "a calculated one from the Alexandria database"}, "values": {"sites": {"Cu1": {"Vzz_1e21_V_per_m2": 1.42, "asymmetry": 0.36, "Vzz_axis": "along c (towards a neighbouring Al)", "isotope": "63Cu", "quadrupole_coupling_size_MHz": 7.57, "highest_NQR_line_MHz": 3.87}, "Cu2": {"Vzz_1e21_V_per_m2": 1.27, "asymmetry": 0.76, "Vzz_axis": "along b", "isotope": "63Cu", "quadrupole_coupling_size_MHz": 6.74, "highest_NQR_line_MHz": 3.68}, "Al": {"Vzz_1e21_V_per_m2": -0.63, "asymmetry": 0.8, "isotope": "27Al", "quadrupole_coupling_size_MHz": 2.23, "highest_NQR_line_MHz": 0.61}}}, "ground_state": {"method": "r²SCAN", "program": "dft", "energy_above_hull_meV_per_atom": 52, "magnetic_order": "none"}, "notes_on_the_results": {"notes": ["By Löwdin's projections, Cu1's d orbitals hold 9.78 electrons, and dxy + dx²−y² − (dxz + dyz)/2 − dz² is +0.03, with z along the axis of Vzz; Cu2's d orbitals hold 9.75 electrons, and dxy + dx²−y² − (dxz + dyz)/2 − dz² is +0.01, with z along the axis of Vzz. These counts move charge from anions to cations, so they compare only between sites with like neighbours, and to about 0.03 electron. A positive imbalance makes Vzz more positive, but uneven p orbitals, which aren't counted, often outweigh it.", "At Al, a coarser mesh of k-points may change the gradient by up to a quarter, or by 0.04 × 10²¹ V/m² where it is small.", "Where the asymmetry is near 1, Vzz's sign and axis say little.", "The remaining notes are on the crystal's structure and ground state.", "The crystal lies 52 meV per atom above another structure of this formula, one from the Materials Project in space group Pmmn."]}, "run_times": {"this_property": ["r²SCAN single point with electric field gradients, 2 runs (4 atoms): 10 s (7,854 k-points) and 28 s (20,010 k-points) on 16 vCPUs (AMD EPYC).", "r²SCAN single point (4 atoms, 4,212 k-points): 30 s on 4 vCPUs (AMD EPYC).", "Together these used 12 vCPU-minutes."]}}